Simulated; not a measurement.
{"material": "amorphous SiO₂/largely crystalline HfO₂ with an oxide layer of 50% Ba and 50% Pa", "family": "dipole layers between amorphous silica and largely crystalline hafnia", "design": {"dopant": "Ba", "codopant": "Pa", "share": 50}, "added_cations_1e14_per_cm2": {"Ba": 3.63, "Pa": 3.63}, "method": "Learned potentials made this structure. NEP89 quenched the two films, and PET-MAD relaxed them, and then, with every mass set to 25 u, melted the middle of the stack at 5000 K, held it at 3200 K for 4.5 ps, cooled it to 1400 K in 9 ps and then to 100 K, and relaxed it. r²SCAN at 500 eV (PAW, Γ point, dipole correction) then relaxed it for up to 12 steps, towards 0.12 eV/Å. Atoms tagged 0 stayed where the potentials put them, and those tagged 2 moved as one body. The undoped stacks' and crystalline oxides' values were calculated beforehand in the DFT code, with the same PAW files. A threshold shift is the vacuum step of a blank, which is the same stack with a layer of HfO₂, less this stack's.", "check_against_measurements": "This method missed its check: for six elements, differences between mean shifts were 0.32 V off, where 0.25 was allowed and predicting no change gives 0.44. That supports a large change's direction, and not its size. The other quantities are unchecked. No measured shift was compared for Ba. No measured shift was compared for Pa.", "limits": "There is no silicon channel, gate metal or fixed charge, and the layer was put at the interface by hand. The potentials have no explicit long-range electrostatics. PET-MAD's energies favour large dipoles more than r²SCAN's do, so it probably exaggerates differences between layers. The slab's free faces can set its gap. The melt's height is fixed by an assumed volume for each oxide, which the added thickness mostly repeats.", "note": "This is one small glass. Its step scatters from glass to glass by 0.6 to 1.2 V, depending on the layer, so only the mean of many is a prediction. A state's shares are as the DFT code divides it among the atoms, and another division would give other shares.", "zero_of_the_shifts": "The blank only adds HfO₂ to HfO₂, which should shift nothing, yet its vacuum step lies 0.26 ± 0.05 V from that of the stack with no layer, for an unknown cause. So the zero of these shifts is unsure by about that much, and those from the blank were mostly more negative than the measured ones.", "threshold_shift_of_all_cells_V": {"mean": -0.665, "standard_error": 0.073, "cells": 128, "mean_from_the_stack_with_no_layer": -0.401}, "r2SCAN": {"vacuum_step_hafnia_less_silica_eV": -1.432, "slab_gap_eV": 2.705, "highest_filled_state_shares": {"Si": 0.04, "O": 0.94, "Hf": 0.0, "Ba": 0.01, "Pa": 0.0}, "lowest_empty_state_shares": {"Si": 0.0, "O": 0.1, "Hf": 0.0, "Ba": 0.0, "Pa": 0.89}, "threshold_shift_V": 0.165, "largest_force_left_eV_per_angstrom": 0.116, "dopants": {"Ba": {"effective_coordination_number": 6.61, "oxygen_bond_angstrom": 2.772, "share_of_its_oxygens_on_Si": 0.34, "share_of_its_oxygens_on_Hf": 0.76}, "Pa": {"effective_coordination_number": 4.93, "oxygen_bond_angstrom": 2.144, "share_of_its_oxygens_on_Si": 0.27, "share_of_its_oxygens_on_Hf": 0.77}}, "Si_O_Si_bridges": 41, "oxygens_on_one_Si": 14, "O_O_bonds": 0}, "structure_from_the_learned_potentials": {"cell_angstrom": [10.5, 10.5, 30.0], "elements": "Si O Si O O O O O O Si O O Si O O O Si O O O Si O O O Si O O O O O Si O Si Si Si Si Si Si O O O O O Si Si O O O Si O O Si O Si Si O O Si O Si O O O O Si O O O O O Si O O O O Hf O O O O Hf O O Hf O Hf Hf O O O O O Hf O Hf O Hf O Hf Hf Hf O Hf O Hf O Hf O Hf O O Hf O O Hf O Hf O O O O O O Hf Hf Hf Hf O O O O Hf O O O O O O O O O Hf O O O Ba Pa Ba O O O O O O Ba Pa Pa O O O Ba O O Pa O O", "tags": "1101011001111011100000001111101011110001110010010010100110011011100100011222211212221212111121121112121222112221121122111211122112222222111122121111111111111111111111", "positions_angstrom": [[7.708, 3.319, 12.254], [8.146, 0.528, 11.926], [9.562, 9.841, 6.656], [9.024, 6.1, 18.655], [8.583, 8.67, 6.048], [1.328, 2.992, 9.942], [10.378, 8.929, 12.064], [3.155, 3.699, 8.211], [9.185, 4.072, 5.951], [1.71, 2.538, 11.434], [1.204, 9.715, 9.892], [7.998, 3.643, 17.97], [7.772, 8.157, 9.904], [2.905, 9.26, 7.944], [1.201, 7.201, 10.546], [5.214, 2.985, 9.811], [2.777, 9.682, 9.493], [1.441, 1.63, 7.647], [7.373, 2.01, 6.131], [2.531, 6.176, 7.661], [7.741, 3.559, 6.582], [5.068, 5.57, 7.941], [2.299, 7.861, 5.72], [6.284, 1.317, 8.402], [0.267, 8.547, 10.546], [3.473, 0.656, 9.674], [6.834, 9.338, 10.506], [1.3, 3.688, 12.505], [0.437, 2.042, 14.44], [8.574, 0.166, 7.673], [0.17, 3.477, 13.684], [7.752, 3.458, 8.238], [2.81, 7.058, 10.866], [6.763, 2.668, 9.301], [4.388, 1.721, 10.493], [6.681, 10.376, 11.738], [7.122, 0.737, 7.146], [2.515, 6.272, 6.043], [0.587, 4.054, 7.666], [3.364, 2.457, 11.554], [5.52, 0.907, 11.257], [3.438, 5.757, 10.036], [2.121, 0.061, 5.743], [1.067, 1.28, 6.078], [8.773, 4.978, 17.468], [4.037, 5.784, 5.566], [10.129, 0.573, 5.743], [7.54, 7.02, 11.073], [3.575, 5.255, 8.495], [0.416, 9.106, 7.168], [9.758, 8.406, 16.219], [7.108, 8.424, 6.747], [9.204, 3.158, 12.934], [5.492, 5.781, 6.38], [1.964, 9.177, 6.618], [9.521, 6.121, 12.679], [6.075, 10.024, 13.222], [1.657, 3.068, 8.383], [7.347, 8.009, 8.306], [7.985, 6.317, 12.519], [9.373, 8.401, 9.746], [6.373, 9.893, 6.587], [3.476, 8.486, 10.362], [7.178, 4.865, 12.378], [7.101, 6.802, 15.586], [0.985, 2.749, 5.369], [1.237, 5.369, 5.495], [7.633, 2.853, 10.681], [6.233, 7.219, 6.114], [6.572, 4.59, 6.054], [0.334, 4.105, 6.066], [6.572, 2.584, 13.176], [10.216, 4.274, 17.306], [2.361, 8.154, 22.811], [0.598, 3.22, 24.626], [4.11, 7.04, 23.098], [5.856, 5.634, 22.612], [0.654, 9.878, 20.205], [7.835, 6.884, 20.922], [7.614, 0.414, 24.563], [5.614, 0.364, 20.462], [4.106, 3.224, 24.624], [0.605, 0.412, 24.569], [4.104, 1.789, 23.099], [3.644, 0.966, 14.98], [0.61, 7.037, 23.104], [9.62, 5.455, 20.579], [7.602, 3.223, 24.622], [2.221, 9.764, 17.011], [0.492, 4.626, 14.75], [3.722, 9.94, 20.12], [1.298, 6.655, 16.601], [9.353, 4.373, 24.199], [5.329, 0.975, 18.603], [6.64, 2.059, 17.565], [2.349, 0.377, 22.614], [9.211, 0.248, 20.053], [3.376, 4.499, 15.599], [1.716, 0.758, 15.718], [2.352, 4.372, 24.199], [2.288, 8.861, 20.74], [5.854, 2.905, 22.804], [7.433, 7.601, 19.125], [4.103, 5.664, 24.565], [0.6, 1.787, 23.097], [4.117, 8.472, 24.626], [9.792, 2.185, 17.516], [9.033, 8.956, 18.82], [5.855, 4.374, 24.193], [7.61, 8.473, 24.624], [5.861, 8.157, 22.802], [4.778, 4.739, 17.037], [10.354, 0.305, 16.893], [9.353, 5.633, 22.618], [1.61, 4.662, 16.514], [6.346, 9.085, 19.682], [9.363, 9.625, 24.195], [9.364, 8.155, 22.811], [5.434, 3.531, 18.566], [1.424, 2.466, 16.959], [0.806, 4.497, 20.18], [0.615, 8.47, 24.631], [3.684, 7.185, 21.021], [8.396, 10.033, 16.489], [2.418, 5.791, 20.169], [7.606, 1.789, 23.093], [5.863, 9.622, 24.194], [7.54, 1.172, 20.921], [7.922, 4.228, 20.667], [5.858, 0.38, 22.612], [7.601, 5.666, 24.571], [7.61, 7.04, 23.098], [4.107, 0.414, 24.567], [2.351, 2.901, 22.814], [9.359, 0.38, 22.608], [2.347, 5.629, 22.616], [0.642, 6.938, 21.005], [2.156, 7.669, 19.041], [1.01, 9.984, 14.365], [7.307, 6.955, 13.95], [0.604, 5.662, 24.576], [2.362, 9.623, 24.199], [8.555, 10.152, 14.524], [9.352, 2.907, 22.806], [3.941, 4.528, 20.649], [0.819, 7.213, 13.884], [9.956, 0.309, 13.124], [4.447, 4.851, 13.174], [8.186, 5.696, 16.164], [5.618, 6.129, 15.825], [3.064, 6.756, 12.409], [7.174, 8.103, 16.615], [0.935, 1.197, 11.804], [8.278, 1.779, 16.148], [2.522, 2.098, 19.476], [0.602, 8.407, 17.667], [5.942, 4.562, 20.442], [6.293, 0.179, 16.312], [5.592, 2.978, 16.033], [5.987, 6.138, 18.737], [4.572, 8.974, 17.662], [4.402, 1.855, 21.077], [10.239, 1.825, 19.472], [5.683, 1.178, 14.55], [2.988, 5.012, 18.161], [8.184, 0.799, 18.342]]}, "structure_after_r2SCAN": {"cell_angstrom": [10.5, 10.5, 30.0], "elements": "Si O Si O O O O O O Si O O Si O O O Si O O O Si O O O Si O O O O O Si O Si Si Si Si Si Si O O O O O Si Si O O O Si O O Si O Si Si O O Si O Si O O O O Si O O O O O Si O O O O Hf O O O O Hf O O Hf O Hf Hf O O O O O Hf O Hf O Hf O Hf Hf Hf O Hf O Hf O Hf O Hf O O Hf O O Hf O Hf O O O O O O Hf Hf Hf Hf O O O O Hf O O O O O O O O O Hf O O O Ba Pa Ba O O O O O O Ba Pa Pa O O O Ba O O Pa O O", "tags": "1101011001111011100000001111101011110001110010010010100110011011100100011222211212221212111121121112121222112221121122111211122112222222111122121111111111111111111111", "positions_angstrom": [[7.748, 3.24, 12.206], [8.161, 0.53, 11.926], [9.562, 9.841, 6.656], [9.097, 5.781, 18.418], [8.583, 8.67, 6.048], [1.331, 2.975, 9.932], [10.348, 8.909, 11.978], [3.155, 3.699, 8.211], [9.185, 4.072, 5.951], [1.748, 2.475, 11.396], [1.223, 9.676, 9.859], [8.055, 3.345, 17.793], [7.822, 8.115, 9.863], [2.905, 9.26, 7.944], [1.252, 7.17, 10.55], [5.241, 2.978, 9.816], [2.801, 9.662, 9.49], [1.441, 1.63, 7.647], [7.373, 2.01, 6.131], [2.531, 6.176, 7.661], [7.741, 3.559, 6.582], [5.068, 5.57, 7.941], [2.299, 7.861, 5.72], [6.284, 1.317, 8.402], [0.298, 8.493, 10.49], [3.498, 0.634, 9.662], [6.936, 9.352, 10.416], [1.339, 3.631, 12.45], [0.485, 1.95, 14.364], [8.574, 0.166, 7.673], [0.213, 3.392, 13.617], [7.752, 3.458, 8.238], [2.86, 7.05, 10.871], [6.779, 2.654, 9.289], [4.424, 1.695, 10.469], [6.732, 10.332, 11.662], [7.122, 0.737, 7.146], [2.515, 6.272, 6.043], [0.587, 4.054, 7.666], [3.399, 2.424, 11.524], [5.552, 0.876, 11.24], [3.468, 5.744, 10.04], [2.121, 0.061, 5.743], [1.067, 1.28, 6.078], [8.812, 4.667, 17.242], [4.037, 5.784, 5.566], [10.129, 0.573, 5.743], [7.527, 6.993, 11.019], [3.575, 5.255, 8.495], [0.416, 9.106, 7.168], [9.842, 8.129, 16.079], [7.108, 8.424, 6.747], [9.244, 3.074, 12.879], [5.492, 5.781, 6.38], [1.964, 9.177, 6.618], [9.543, 6.044, 12.545], [6.1, 9.864, 13.098], [1.657, 3.068, 8.383], [7.347, 8.009, 8.306], [8.008, 6.236, 12.414], [9.426, 8.287, 9.667], [6.373, 9.893, 6.587], [3.516, 8.477, 10.357], [7.216, 4.784, 12.257], [7.116, 6.542, 15.448], [0.985, 2.749, 5.369], [1.237, 5.369, 5.495], [7.682, 2.764, 10.64], [6.233, 7.219, 6.114], [6.572, 4.59, 6.054], [0.334, 4.105, 6.066], [6.605, 2.533, 13.133], [10.248, 3.967, 17.034], [2.45, 7.787, 22.576], [0.687, 2.854, 24.391], [4.199, 6.674, 22.862], [5.945, 5.267, 22.377], [0.766, 9.523, 19.883], [7.916, 6.532, 20.682], [7.703, 0.047, 24.328], [5.707, 0.003, 20.236], [4.195, 2.858, 24.389], [0.694, 0.045, 24.333], [4.193, 1.423, 22.864], [3.681, 0.809, 14.824], [0.699, 6.671, 22.869], [9.673, 5.115, 20.34], [7.691, 2.856, 24.387], [2.307, 9.539, 16.828], [0.55, 4.561, 14.645], [3.818, 9.625, 19.916], [1.366, 6.428, 16.53], [9.442, 4.006, 23.964], [5.423, 0.613, 18.385], [6.718, 1.749, 17.392], [2.438, 0.01, 22.379], [9.291, -0.079, 19.844], [3.43, 4.253, 15.45], [1.815, 0.57, 15.581], [2.441, 4.005, 23.964], [2.398, 8.549, 20.54], [5.943, 2.538, 22.569], [7.499, 7.269, 18.884], [4.192, 5.297, 24.33], [0.689, 1.42, 22.862], [4.206, 8.106, 24.391], [9.867, 1.904, 17.353], [9.086, 8.636, 18.642], [5.944, 4.007, 23.958], [7.699, 8.106, 24.388], [5.95, 7.79, 22.567], [4.857, 4.457, 16.89], [10.429, 0.029, 16.738], [9.442, 5.266, 22.383], [1.68, 4.453, 16.384], [6.385, 8.711, 19.469], [9.452, 9.259, 23.96], [9.453, 7.788, 22.575], [5.478, 3.181, 18.381], [1.521, 2.221, 16.858], [0.873, 4.188, 19.901], [0.704, 8.103, 24.396], [3.782, 6.854, 20.803], [8.471, 9.746, 16.291], [2.494, 5.483, 19.949], [7.694, 1.422, 22.858], [5.952, 9.256, 23.959], [7.626, 0.81, 20.705], [7.988, 3.87, 20.468], [5.947, 0.014, 22.377], [7.69, 5.299, 24.336], [7.699, 6.673, 22.863], [4.196, 0.047, 24.332], [2.44, 2.534, 22.579], [9.448, 0.013, 22.372], [2.436, 5.262, 22.381], [0.714, 6.594, 20.778], [2.271, 7.392, 18.851], [1.048, 9.872, 14.213], [7.315, 6.828, 13.847], [0.693, 5.295, 24.341], [2.451, 9.256, 23.964], [8.65, 9.844, 14.356], [9.441, 2.541, 22.57], [4.014, 4.193, 20.439], [0.812, 7.139, 13.809], [9.998, 0.246, 13.052], [4.488, 4.791, 13.057], [8.167, 5.374, 15.952], [5.621, 5.901, 15.65], [3.116, 6.756, 12.411], [7.237, 7.802, 16.517], [0.998, 1.122, 11.754], [8.362, 1.501, 15.962], [2.626, 1.817, 19.296], [0.688, 8.208, 17.541], [6.006, 4.202, 20.247], [6.374, -0.059, 16.073], [5.667, 2.703, 15.868], [6.064, 5.75, 18.501], [4.636, 8.683, 17.404], [4.522, 1.524, 20.849], [10.311, 1.514, 19.311], [5.718, 1.015, 14.393], [3.077, 4.735, 17.998], [8.257, 0.5, 18.148]]}, "run_times": ["melt and quench of 2 cells with the learned potential PET-MAD, 64 runs (166 atoms): 2,533 to 7,048 s each on 4 vCPUs (AMD EPYC, Intel Xeon).", "r²SCAN relaxation, 128 runs (166 atoms): 292 to 1,799 s each on 16 vCPUs (AMD EPYC, Intel Xeon).", "HSE06 single point, 4 runs (166 atoms): 450 to 884 s each on 16 vCPUs (AMD EPYC, Intel Xeon)."]}